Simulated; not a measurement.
{"step": "CHC* → CH* + C*", "face": "CsCl-type RuSi(110)", "about": "Part of a network of reactions for the thermal atomic layer deposition of RuSi on itself. The slab was cut from the crystal at rev-vdW-DF2's lattice (a = 2.931 Å), and is 6.3 Å thick, with its lowest 50% of atoms held and Ru and Si outermost. In rev-vdW-DF2 it had the lowest surface energy of 8 endings of 5 low-index faces that aren't polar, each in its smallest cell, at chemical potentials midway between those of the film's equilibria with its two neighbouring solids. In rev-vdW-DF2's tests of this slab with Cl, CO and an adatom, a finer k-mesh than the energies' moved an energy of adsorption by up to 0.03 eV (1.5%), a wider cell (where the site was the same) by 0.02 eV (1.1%), and more held layers by 0.04 eV (2.2%), where the percentages are of those energies' mean size. The film is taken to be this form of the crystal, though it may grow in another, or be amorphous.", "method": "Plane-wave PAW DFT in our DFT code. rev-vdW-DF2 made the structures and vibrations, from starts that learned potentials proposed, and r²SCAN+rVV10, optB88-vdW and RPBE are single points on those structures. optB88-vdW is close kin to rev-vdW-DF2, so their agreement shows little, and RPBE has no dispersion, so it binds large fragments too weakly. A star marks what is adsorbed. Each fragment is alone in its cell on a clean face, where a film that grows is crowded and rough. Energies are electronic, with no zero-point energy unless they say so. The slab is Ru32Si32, with its lowest 32 atoms held, in a cell of 0.97 nm² by 22.5 Å, with a dipole correction. Its k-mesh is 2×2 shifted for structures and 3×3 for energies, which are extrapolated from a Gaussian smearing of 0.2 eV. Each energy had a search for lower electronic states. rev-vdW-DF2's also tested for a magnet, and the other methods have spin only where it found one. Wavenumbers are with the slab held still, so by the reduced mass the stretch of a bond to one of its atoms is too low, by up to about half where that atom is much the lighter. Reactants and products are each at their lowest found, and apart, from runs that aren't among those timed here. Atoms count as bonded within 1.22 times the sum of their covalent radii plus 0.1 Å, and hollows of different stacking aren't told apart.", "search": "The learned potential PET-MAD began 18 scans and 40 guesses with the bonds half made, and refined the lowest, which it also tried at 24 other places. Another learned potential climbed from 32 copies of the lowest tops. DFT tried 1 of the lowest paths, and a lower one may exist. Moves between sites and conformers are taken to be faster than the step. One calculator jumped between all these structures, which is the likely cause of any warning on its trajectory's energy.", "known_errors": ["Against 15 barriers of small molecules on Ru, Rh, Ir and NiAl, derived from measurements (three are those of functionals that match molecular beams, one of them RPBE), the mean absolute error was 0.41 eV (46% of the mean size) in rev-vdW-DF2, 0.50 (55%) in r²SCAN+rVV10, 0.35 (39%) in optB88-vdW and 0.16 (18%) in RPBE. On average rev-vdW-DF2 put the 7 from the gas 0.56 eV (77%) too low, the 5 splittings on the surface 0.29 eV (31%) too low and the 3 recombinations 0.28 eV (22%) too high. In rev-vdW-DF2, 29 differences between them of over 0.2 eV (0.87 on average) were 58% off, and 86% had the right sign. So rev-vdW-DF2 missed our pass mark (0.2 eV and 25%, with differences under 50% off and 85% right in sign). RPBE met it. Trends between faces are barely tested. No measured case had a halogen, a precursor or a large ligand, or was on Mo or a silicide.", "A random 162 steps were searched again on PET-MAD alone, about three times as hard and from another seed. In rev-vdW-DF2 its top was over 0.1 eV lower (about 14% of a typical barrier) in 24, and that much higher in 11. Only 10 of the lower ones were converged saddles that lead to the products, and those were at most 0.5 eV lower.", "As a test of the program alone, VASP made r²SCAN+rVV10 single points on the same structures for 1099 steps of smaller fragments without spin. Its barriers differed from our DFT code's by a mean 0.004 eV (0.6% of their mean size), and by at most 0.03."], "outcome": "The top is a saddle that was converged on DFT's forces, with a negative curvature along its mode. DFT relaxations from its two sides gave the structures before and after it. Those could stop at 0.05 eV/Å, so either may be a shelf and no true minimum.", "top_above_the_reactants_eV": {"rev-vdW-DF2": 1.5, "r²SCAN+rVV10": 1.53, "optB88-vdW": 1.51, "RPBE": 1.75, "range": "0.25 eV, 16% of their mean size (0.03 eV without RPBE)"}, "reaction_energy_eV": {"rev-vdW-DF2": 0.48, "r²SCAN+rVV10": 0.46, "optB88-vdW": 0.44, "RPBE": 0.8, "range": "0.36 eV, 66% of their mean size (0.04 eV without RPBE)", "signs": "agree"}, "rates": {"about": "By transition-state theory, at kT/h over the highest in free energy of the top and the two sides, with no tunnelling, diffusion or count of equivalent paths. Where two fragments meet, a constant is per site, and is to be multiplied by both coverages. The adsorbate's atoms vibrate harmonically on a rigid slab, with imaginary modes and those under 50 cm⁻¹ raised to that, which understates the entropy of what is loosely bound.", "°C": [200, 300, 400], "forward": {"rev-vdW-DF2_zero_point_change_to_the_top_eV": -0.05, "rev-vdW-DF2_prefactor_over_the_top_at_300_°C_per_s": "3.1e+12", "log10_rate_constant_per_s": {"rev-vdW-DF2": [-3.0, -0.3, 1.6], "r²SCAN+rVV10": [-3.4, -0.6, 1.4], "optB88-vdW": [-3.1, -0.4, 1.5], "RPBE": [-5.6, -2.5, -0.2], "range": [2.6, 2.2, 1.8], "range_without_RPBE": [0.4, 0.3, 0.2]}}, "backward": {"rev-vdW-DF2_zero_point_change_to_the_top_eV": -0.03, "rev-vdW-DF2_prefactor_over_the_top_at_300_°C_per_s": "8.2e+12", "log10_rate_constant_per_s": {"rev-vdW-DF2": [2.3, 4.2, 5.5], "r²SCAN+rVV10": [1.7, 3.7, 5.1], "optB88-vdW": [1.8, 3.8, 5.1], "RPBE": [3.0, 4.8, 6.0], "range": [1.3, 1.1, 0.9], "range_without_RPBE": [0.6, 0.5, 0.4]}}}, "in_rev-vdW-DF2": {"apart": {"CHC*": "C to 2 Ru and 1 Si; C to 2 Ru", "CH*": "C to 2 Ru and 1 Si", "C*": "C to 3 Ru and 2 Si"}, "along_the_path": {"before": {"eV_against_the_top_on_the_structures_mesh": -0.49, "parting_C1–C2_Å": 1.39, "bonded": "C to 2 Ru and 2 Si; C to 1 Ru and 1 Si"}, "top": {"eV_against_the_top_on_the_structures_mesh": 0.0, "parting_C1–C2_Å": 1.97, "bonded": "C to 3 Ru and 2 Si; C to 2 Ru and 1 Si"}, "after": {"eV_against_the_top_on_the_structures_mesh": -0.68, "parting_C1–C2_Å": 2.67, "bonded": "C to 3 Ru and 2 Si; C to 2 Ru and 1 Si"}}, "at_the_top": {"bonds_to_the_slab_Å": {"C1–Si(s)": [1.86, 1.91], "C1–Ru(s)": [2.13, 2.19, 2.24], "C2–Si(s)": [1.84], "C2–Ru(s)": [2.09, 2.18]}, "own_bonds_Å": {"C2–H3": 1.1}, "bader_charge_e": -2.4, "bader_charges_e": {"C1": -1.56, "C2": -0.92, "H3": 0.09}, "work_function_eV": {"clean": 5.14, "with_it": 4.9}, "d_band_centre_of_the_bonded_atoms_when_clean_eV": -1.4, "largest_move_of_a_slab_atom_Å": 0.53, "wavenumbers_cm-1": "270i 330 472 490 585 704 749 812 3030", "structure_Å": "C1 0.00 0.00 0.04; C2 -0.14 1.66 1.08; H3 -0.27 1.48 2.15; Ru(s) 0.08 -0.04 -2.15; Si(s) -0.98 -1.57 0.22; Si(s) 1.41 1.28 0.16; Ru(s) -1.75 1.20 -0.18; Ru(s) 1.81 -1.30 -0.16; Ru(s) -0.02 3.50 -0.08"}}, "run_times": ["a search for a fragment's poses with the learned potential PET-MAD (67 atoms): 129 s on 16 vCPUs (AMD EPYC).", "a search for a step's saddles with the learned potential PET-MAD (67 atoms): 934 s on 16 vCPUs (AMD EPYC).", "rev-vdW-DF2 search for a saddle and its ends in our DFT code, with the learned potential PET-MAD choosing the steps (67 atoms): 367 s on 16 vCPUs (Intel Xeon).", "rev-vdW-DF2 relaxation of a slab in our DFT code (64 atoms): 22 s on 16 vCPUs (AMD EPYC).", "rev-vdW-DF2 single point on a slab in our DFT code, with a search for lower electronic states, 3 runs (64 to 67 atoms): 13 to 238 s each on 16 vCPUs (AMD EPYC, Intel Xeon).", "r²SCAN+rVV10 single point on a slab in our DFT code, with a search for lower electronic states, 2 runs (64 to 67 atoms): 57 to 129 s each on 16 vCPUs (AMD EPYC).", "optB88-vdW single point on a slab in our DFT code, with a search for lower electronic states, 2 runs (64 to 67 atoms): 25 to 30 s each on 16 vCPUs (AMD EPYC).", "RPBE single point on a slab in our DFT code, with a search for lower electronic states, 2 runs (64 to 67 atoms): 15 to 122 s each on 16 vCPUs (AMD EPYC, Intel Xeon).", "searches for saddles and their ends with a learned potential, and not DFT (67 atoms): 15 s on one shared H100.", "rev-vdW-DF2 force constants of an adsorbate by finite differences in our DFT code (67 atoms): 146 s on 16 vCPUs (AMD EPYC)."]}